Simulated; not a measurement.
{"title": "A matched pair for the selective deposition of Mo: Mo(PhEt)₂, with hexyne as the inhibitor, on Mo(110) and on SiO₂", "precursor": "Mo(PhEt)₂ [bis(ethylbenzene)molybdenum]", "inhibitor": "hexyne [3-hexyne]", "co-reactant": "H₂ [hydrogen]", "series": ["Selective deposition: each precursor, after hexyne [3-hexyne], on two surfaces. The first is bare Mo(110), and the second is amorphous SiO₂ with 4.1 OH per nm²", "Selective deposition: Mo(PhEt)₂ [bis(ethylbenzene)molybdenum], after each inhibitor, on two surfaces. The first is bare Mo(110), and the second is amorphous SiO₂ with 4.1 OH per nm²"], "method": "Plane-wave PAW DFT, on periodic slabs. Learned potentials quenched any glass and proposed the poses and paths, and r²SCAN+rVV10 refined the lowest, so it gives the structures, bond lengths and charges. The other functionals' energies are single points on those structures, with hybrids only where the slab has a gap. A lower pose or path may exist, and only a few sorts of first reaction were searched. On a layer those were up to three sorts at what is left of the surface, and one attack on the inhibitor.", "known_errors": "Such calculations failed our test of whether they predict a measured selectivity. A kinetic rule, which we fixed beforehand, turned their energies into a call of growth on one surface, on the other, or with no selectivity. It was right for 22 of 50 published cases (44%), where always saying “no selectivity” is right for 25. Of the 25 selective cases it got 6 and had 3 backwards, and it called 9 of the other 25 selective. Where all the functionals agreed it was right for 19 of 38. On 24 further cases it got 11, as does that same guess. This tests the slabs, the energies and that rule together, and says nothing of any one energy's accuracy. The simpler comparisons of rates that are given here weren't tested themselves, and neither they nor the methods' agreement should be read as a forecast of whether or where a film grows. Each surface is one small, ideal patch, which is taken to stay as it is. A rate is that of the most reactive site that was found, however scarce, so a face with few such sites can seem as reactive as one with many. Steps, grain boundaries, dirt, later reactions, the precursor's decomposition in the gas and the growth of nuclei are left out, so a ratio of first steps' rates isn't a film's selectivity. This method's transition states missed our check against measurements: r²SCAN+rVV10 put 18 of 19, mostly of small molecules on silicon and metals, lower against the gas than experiments do, and was off by 0.38 eV on average (76% of their mean size, or 3.7 decades in a rate at 250 °C), and rev-vdW-DF2 by 0.30 eV (59%). A second check judged r²SCAN+rVV10's mean errors by pass marks that we fixed beforehand. Its measurements are mostly of small molecules, and its desorptions mostly of weakly bound ones, near 200 K. The 55 free-energy barriers to desorption from metals were 22% off, mostly too high, which passes, but is no better than guessing one value for all (rev-vdW-DF2 was 30% off, mostly too low, and misses). Without Au and Ag r²SCAN+rVV10's error is 32%, which would miss. The 31 on bare oxides and graphite were 18% off, which passes (rev-vdW-DF2 was 29% off, and misses). The 20 prefactors of desorption were 1.5 decades off, mostly too high, which only just passes, but is no better than guessing one value for all. The 16 free-energy barriers to a first reaction on metals were 26% off, mostly too low, which misses (rev-vdW-DF2 was 26% off, mostly too low, and misses). The 14 free-energy barriers to a layer's decomposition on metals were 51% off, mostly too high, which misses, and is no better than guessing one value for all (rev-vdW-DF2 was 50% off, and misses). The worst was four times too high, in a perfect layer that left its fragments no free site, and 3 more layers gave no value. The 10 chances that a precursor reacts at a collision were 4.2 decades off, too high in 8, which misses, and is no better than guessing one value for all (rev-vdW-DF2 was 4.0 decades off, too high in 8, and misses). About half of those references are our estimates from the dose that saturates a face, whereas the calculation is for its best site. The 12 chances that H₂ or CH₄ reacts at a collision with a metal were 1.6 decades off, too high in 12, which passes (rev-vdW-DF2 was 1.0 decades off, too high in 10, and passes). The 43 full layers' densities were 27% off, which misses. On metals the outcome was right for 42 of 43 molecules that react on heating, and 18 of 27 that leave whole, which misses. Another 5 of its slowest cases hadn't ended. No rate was checked for a precursor of Mo, Ru or Hf, on a native oxide, or for any precursor on a layer. The SiO₂ slab isn't in its lowest form. The values here count from the slab as it was prepared, unless they say otherwise.", "definitions": "Energies are electronic ones, in eV, with no zero-point term. A binding energy, a top and a reaction energy count from the surface and the molecule apart, and are negative where they lie lower. A reaction's top is its highest saddle, or what stands in for one, and its products may lie higher still. Its barrier is that top above the whole molecule's bound state, as it's given. No barrier was searched between that state and the gas or a path's start, so the desorption barrier is taken as the binding's size. A reaction's values are those of the site where its path was followed, and its product may lie lower at another. A table of the fastest reaction's rates takes each method's own fastest at each temperature. But on a layer each reaction's way in from the gas was followed too, and gives the top where it's the harder step. A layer's loss counts from the intact layer, with any co-reactant apart. It's that of one of the better-held molecules, so a weaker one may go sooner, and the last ones later. A method that has no value for it is given r²SCAN+rVV10's in the fates. Those and the uptakes are a freshly dosed layer's, before any co-reactant. A star marks what is bound to the surface, and ·H a molecule or ligand that has taken up a hydrogen.", "rates": {"about": "Rates are by transition-state theory, from each named method's energies on r²SCAN+rVV10's structures, with a value for each temperature. The spread is the range of the methods' logarithms. rev-vdW-DF2 and optB88-vdW are close kin, so their agreement shows little. Gases are ideal, with their translation, rigid rotation, symmetry number and spin. Calculated vibrations are r²SCAN+rVV10's harmonic ones, of the whole molecule and of the surface's light atoms that it engages. A small imaginary one counts as real, and any under 50 cm⁻¹ is raised to that. Estimated vibrations come from a rule of ours, which turns a gas's rigid motions into soft vibrations and is fitted to calculated ones, so their prefactors are only typical ones. On 919 calculated states, most of them outside that fit, it misses the free energy's thermal part by 12% on average (about 13-fold in a rate at 280 °C), and by far more with bulky ligands, so it's shifted to match a like calculated state where there is one. For a bulky precursor that is bonded or reacting on an insulator's layer, that shift instead comes from fits of ours to how tightly its structure is held, made on about 4,000 calculated states. With each face left out in turn, they miss those states' thermal part by 5% on average (about threefold in a rate at 250 °C). They're less sure in the most crowded states, and at a top that is no saddle. On a conductor's layer the same fits are used, and are less sure, since they were made on insulators. They're corrected there by half of their mean miss on the clean face, for that precursor or else for others. Every site is taken to cover 0.2 nm², to match the calculated one, to ignore its neighbours and to trap each molecule that strikes it while it's empty. Desorption follows from that by detailed balance. “At once” marks a constant over kT/h, about 10¹³ s⁻¹, where this theory fails and no spread is given. A reaction's rate is how fast an unreacted site is converted for good, if that were its only reaction. A product can fall back until its by-product leaves, or until a further step uses it up, which is assumed to take a second. Only the time that a site spends unreacted is counted, so a rate can exceed that step's. A layer's group that leaves as a molecule counts as lost only once it's in the gas. An H atom that splits off an arriving molecule on a metal is assumed not to return. The rate includes the wait for a molecule, so it can't exceed the collisions, and methods that all reach that limit may still differ on the barrier. Tunnelling, other conformers and a weakly bound molecule's free gliding are left out, so the spread isn't the whole error. These are single steps on an ideal face, and not rates of growth.", "celsius": [150, 250, 350], "pressures_Pa": {"precursor": 10, "inhibitor": 100, "co-reactant": 100}}, "surfaces": {"Mo(110)": {"is": "bare Mo(110)", "work_function_eV": {"r²SCAN+rVV10": 4.74}}, "SiO₂": {"is": "amorphous SiO₂ with 4.1 OH per nm²", "note": "This is one patch of 1.5 nm² of one glass, whose sites differ from each other and from other patches'. It has strained small rings, and hollows about 5 Å deep.", "slab's_band_edges_from_the_vacuum_eV": {"r²SCAN+rVV10": {"highest_filled": -8.15, "lowest_empty": -1.93}, "HSE06-D3(BJ)": {"highest_filled": -9.09, "lowest_empty": -1.75}}}}, "precursor_on_the_clean_surfaces": {"SiO₂": {"cell": "1.45 nm², 101 atoms before the gas, 1×1 k-points and 540 eV", "whole_molecule": {"shortest_distances_Å": {"its Mo to the face's H": 2.83}, "bader_charge_of_the_bound_molecule_e": 0.12, "binding_energy_eV": {"r²SCAN+rVV10": -1.25, "rev-vdW-DF2": -1.07, "optB88-vdW": -1.46, "HSE06-D3(BJ)": -1.32, "ωB97M-V": -1.36, "spread": "0.39 eV (31%)"}, "vibrations": "calculated", "desorption": {"log10_prefactor_per_second_at_250_C": 18.4, "log10_rate_constant_per_second": {"r²SCAN+rVV10": [5.3, 7.8, 9.5], "rev-vdW-DF2": [7.4, 9.5, 10.9], "optB88-vdW": [2.8, 5.8, 7.8], "HSE06-D3(BJ)": [4.4, 7.1, 8.9], "ωB97M-V": [4.0, 6.8, 8.6], "spread": [4.6, 3.7, 3.1]}}}, "fastest_reaction_by_r²SCAN+rVV10_at_250_C": {"equation": "O–H* + Mo(PhEt)₂ → O–Mo(PhEt)(PhEt·H)*", "doubts": ["Its top is the highest structure on the lowest way through all that DFT's search calculated, and may be no true saddle.", "Some of these results are doubtful; see the notes after them."], "sort": "addition of the face's O–H to its PhEt ligand and its Mo", "lengths_at_its_top_Å": {"O–H, parting": 2.18, "H–C, forming": 1.13, "Mo–O, forming": 3.33}, "bader_charge_of_the_gas's_atoms_at_its_end_e": 0.81, "reaction_energy_eV": {"r²SCAN+rVV10": -1.13, "rev-vdW-DF2": -1.01, "optB88-vdW": -1.49, "HSE06-D3(BJ)": -1.05, "spread": "0.48 eV (42%)"}, "vibrations": "calculated", "log10_prefactor_per_second_at_250_C": 12.7, "notes_on_the_results": {"doubts": ["An approximate top stands in for its transition state, so its rate is rough. By r²SCAN+rVV10 at 250 °C its product mostly falls back, so its rate rests on the assumed further step, and would be higher if that is quicker.", "Its reaction energy is that of a lower form of the product, to which no way was calculated."]}}, "other_reactions": [{"equation": "Mo(PhEt)₂ → Mo(PhEt)* + PhEt", "doubts": ["Some of these results are doubtful; see the notes after them."], "r²SCAN+rVV10": {"reaction_energy_with_the_by_product_in_the_gas_eV": 1.58}, "notes_on_the_results": {"doubts": ["Its top is a constrained structure, and no saddle."]}}]}}, "inhibitor_on_the_clean_surfaces": {"Mo(110)": {"cell": "1.12 nm², 64 atoms before the gas, 3×3 k-points and 510 eV", "whole_molecule": {"shortest_distances_Å": {"its C to the face's Mo": 2.14}, "its_most_stretched_bond": "C–C, by 17%", "bader_charge_of_the_bound_molecule_e": -1.14, "binding_energy_eV": {"r²SCAN+rVV10": -4.51, "rev-vdW-DF2": -4.14, "optB88-vdW": -4.0, "spread": "0.51 eV (11%)"}, "vibrations": "calculated", "desorption": {"log10_prefactor_per_second_at_250_C": 18.9, "log10_rate_constant_per_second": {"r²SCAN+rVV10": [-34.8, -24.5, -17.6], "rev-vdW-DF2": [-30.3, -20.9, -14.5], "optB88-vdW": [-28.7, -19.6, -13.4], "spread": [6.1, 4.9, 4.2]}}}, "fastest_reaction_by_r²SCAN+rVV10_at_250_C": {"equation": "hexyne → C₆H₉* + H*, by C–H scission", "doubts": ["Some of these results are doubtful; see the notes after them."], "sort": "scission of one of its C–H bonds", "lengths_at_its_top_Å": {"C–H, parting": 1.64}, "bader_charge_of_the_gas's_atoms_at_its_end_e": -1.77, "barrier_eV": {"r²SCAN+rVV10": 0.53, "rev-vdW-DF2": 0.49, "optB88-vdW": 0.54, "spread": "0.05 eV (9%)"}, "top_eV": {"r²SCAN+rVV10": -3.98, "rev-vdW-DF2": -3.65, "optB88-vdW": -3.46, "spread": "0.52 eV (13%)"}, "reaction_energy_eV": {"r²SCAN+rVV10": -4.54, "rev-vdW-DF2": -4.16, "optB88-vdW": -4.0, "spread": "0.54 eV (12%)"}, "vibrations": "calculated", "log10_prefactor_per_second_at_250_C": 13.2, "notes_on_the_results": {"doubts": ["By r²SCAN+rVV10 at 250 °C its H could return within a second, so its rate holds only if that H is carried off.", "Its reaction energy is that of a lower form of the product, to which no way was calculated."]}}, "log10_rate_of_the_fastest_reaction_per_site_per_second": {"r²SCAN+rVV10": [5.5, 5.4, 5.4], "rev-vdW-DF2": [5.5, 5.4, 5.4], "optB88-vdW": [5.5, 5.4, 5.4], "spread": [0.0, 0.0, 0.0]}}}, "inhibitor_layers": {"Mo(110)": {"form": "a layer of C₆H₉ from hexyne, held by C–Mo bonds (hexyne → C₆H₉* + ½ H₂)", "molecules_in_the_cell": 5, "molecules_per_nm2": 3.3, "height_Å": 4.7, "bonds_to_the_face": {"C–Mo": {"for_each_molecule": 7.2, "mean_Å": 2.26}}, "share_of_the_face_hidden_from_above": 0.96, "widest_opening_from_above_Å": 0.9, "widest_opening_with_one_missing_Å": 2.6, "energy_of_adding_the_first_eV": {"r²SCAN+rVV10": -3.76, "optB88-vdW": -3.39}, "loss_by_H₂": {"equation": "C₆H₉* + H₂ → hexyne + H*", "doubts": ["Some of these results are doubtful; see the notes after them."], "top_eV": {"r²SCAN+rVV10": 0.5, "rev-vdW-DF2": 0.51, "optB88-vdW": 0.49, "spread": "0.02 eV (4%)"}, "note": "In r²SCAN+rVV10 its top is crossed far faster than this, and the rate is set by the escape of what leaves.", "reaction_energy_with_the_by_product_adsorbed_eV": {"r²SCAN+rVV10": -1.22, "rev-vdW-DF2": -1.0, "optB88-vdW": -1.0, "spread": "0.22 eV (18%)"}, "reaction_energy_with_the_by_product_in_the_gas_eV": {"r²SCAN+rVV10": 1.8, "rev-vdW-DF2": 1.67, "optB88-vdW": 1.59, "spread": "0.21 eV (12%)"}, "vibrations": "calculated", "log10_rate_per_molecule_per_second": {"r²SCAN+rVV10": [-17.2, -10.0, -5.6], "rev-vdW-DF2": [-13.1, -7.2, -4.3], "optB88-vdW": [-11.5, -6.4, -3.7], "spread": [5.7, 3.6, 1.9]}, "notes_on_the_results": {"doubts": ["Its path passes through a minimum at -1.17 eV in r²SCAN+rVV10, and its rate includes the wait there, with another state's vibrations standing in for that minimum's.", "One of its bonds parts where no saddle was located, so its saddle is that of another stage.", "Its saddle is very loose, or another motion's.", "The layer is crowded, in that its weakest molecule gains 1.1 eV less than a lone one in r²SCAN+rVV10. Any one molecule's loss can relieve that, so a fast loss may only thin the layer."]}}}, "SiO₂": {"form": "a layer of C₆H₁₁ from hexyne, held by C–O bonds, in place of some of the face's H (hexyne + H* → C₆H₁₁*)", "doubts": ["Some of these results are doubtful; see the notes after them."], "molecules_in_the_cell": 5, "molecules_per_nm2": 3.4, "height_Å": 4.4, "bonds_to_the_face": {"C–O": {"for_each_molecule": 1.0, "mean_Å": 1.39}}, "share_of_the_face_hidden_from_above": 0.94, "widest_opening_from_above_Å": 1.2, "widest_opening_with_one_missing_Å": 4.1, "face's_protons_left_in_the_cell": {"O–H": 1}, "energy_of_adding_the_first_eV": {"r²SCAN+rVV10": -1.68, "rev-vdW-DF2": -1.61, "optB88-vdW": -1.79, "HSE06-D3(BJ)": -1.78, "ωB97M-V": -1.64, "spread": "0.18 eV (11%)"}, "notes_on_the_results": {"doubts": ["By r²SCAN+rVV10 this form wouldn't be taken up in 100 s at 100 Pa and then stay for a second, between 100 and 300 °C, so the layer may not form.", "The layer with a hole lies 0.3 eV above the best packing of as many molecules, and one of its face's atoms is 1.6 Å from its place on the clean face. So the hole may be more reactive than a site that was never filled."]}}}, "precursor_on_a_full_layer": {"Mo(110)": {"cell": "1.54 nm², with 163 atoms in the slab and its layer, 2×2 k-points and a cutoff of 510 eV", "not_searched": ["No attack on the inhibitor was searched, since none of the usual sorts suits it and this precursor."], "whole_molecule": {"shortest_distances_Å": {"its Mo to an inhibitor's H": 3.23}, "height_of_its_Mo_above_the_undisturbed_layer's_highest_heavy_atom_Å": 3.2, "bader_charge_of_the_bound_molecule_e": 0.14, "binding_energy_eV": {"r²SCAN+rVV10": -0.84, "rev-vdW-DF2": -0.73, "optB88-vdW": -1.02, "spread": "0.29 eV (35%)"}, "vibrations": "estimated", "desorption": {"log10_prefactor_per_second_at_250_C": 18.4, "log10_rate_constant_per_second": {"r²SCAN+rVV10": [9.7, 11.4, 12.5], "rev-vdW-DF2": [11.1, 12.6, "at once"], "optB88-vdW": [7.6, 9.7, 11.1], "spread": [3.5, 2.9, null]}}}, "fastest_reaction_by_r²SCAN+rVV10_at_250_C": {"equation": "Mo(PhEt)₂ → C₁₆H₁₉Mo* + H*, by C–H scission", "doubts": ["Some of these results are doubtful; see the notes after them."], "sort": "scission of one of its C–H bonds", "lengths_at_its_top_Å": {"C–H, parting": 1.46}, "barrier_eV": {"r²SCAN+rVV10": 2.17, "rev-vdW-DF2": 2.24, "optB88-vdW": 2.28, "spread": "0.11 eV (5%)"}, "reaction_energy_eV": {"r²SCAN+rVV10": 0.4, "rev-vdW-DF2": 0.67, "optB88-vdW": 0.38, "spread": "0.29 eV (72%)"}, "vibrations": "estimated", "log10_prefactor_per_second_at_250_C": 11.9, "notes_on_the_results": {"doubts": ["By r²SCAN+rVV10 at 250 °C its H could return within a second, so its rate holds only if that H is carried off."]}}, "log10_rate_of_the_fastest_reaction_per_site_per_second": {"r²SCAN+rVV10": [-16.8, -14.1, -12.3], "rev-vdW-DF2": [-19.1, -16.0, -13.8], "optB88-vdW": [-16.1, -13.5, -11.8], "spread": [3.0, 2.5, 2.0]}}, "SiO₂": "It wasn't calculated, since this layer isn't shown to stay at any of these temperatures, by any of the methods."}, "precursor_on_a_layer_with_one_molecule_missing": {"Mo(110)": {"cell": "1.54 nm², with 148 atoms in the slab and its layer, 2×2 k-points and a cutoff of 510 eV", "not_searched": ["No attack on the inhibitor was searched, since none of the usual sorts suits it and this precursor.", "The products of scission of its Mo–PhEt bond didn't keep their bonds as DFT relaxed them."], "whole_molecule": {"shortest_distances_Å": {"its H to an inhibitor's H": 2.12}, "height_of_its_Mo_above_the_undisturbed_layer's_highest_heavy_atom_Å": 2.6, "bader_charge_of_the_bound_molecule_e": 0.17, "binding_energy_eV": {"r²SCAN+rVV10": -0.85, "rev-vdW-DF2": -0.75, "optB88-vdW": -1.05, "spread": "0.30 eV (35%)"}, "vibrations": "estimated", "desorption": {"log10_prefactor_per_second_at_250_C": 18.4, "log10_rate_constant_per_second": {"r²SCAN+rVV10": [9.7, 11.4, 12.5], "rev-vdW-DF2": [10.8, 12.3, "at once"], "optB88-vdW": [7.2, 9.4, 10.8], "spread": [3.6, 2.9, null]}}}, "fastest_reaction_by_r²SCAN+rVV10_at_250_C": {"equation": "Mo(PhEt)₂ → C₁₆H₁₉Mo* + H*, by C–H scission", "doubts": ["Some of these results are doubtful; see the notes after them."], "sort": "scission of one of its C–H bonds", "lengths_at_its_top_Å": {"C–H, parting": 1.56}, "barrier_eV": {"r²SCAN+rVV10": 0.81, "rev-vdW-DF2": 0.87, "optB88-vdW": 0.97, "spread": "0.16 eV (20%)"}, "top_eV": {"r²SCAN+rVV10": -0.03, "rev-vdW-DF2": 0.11, "optB88-vdW": -0.09, "spread": "0.20 eV"}, "reaction_energy_eV": {"r²SCAN+rVV10": -1.31, "rev-vdW-DF2": -1.01, "optB88-vdW": -1.2, "spread": "0.30 eV (23%)"}, "vibrations": "estimated", "log10_prefactor_per_second_at_250_C": 12.4, "notes_on_the_results": {"doubts": ["By r²SCAN+rVV10 at 250 °C its H could return within a second, so its rate holds only if that H is carried off."]}}, "log10_rate_of_the_fastest_reaction_per_site_per_second": {"r²SCAN+rVV10": [-0.1, -0.5, -0.8], "rev-vdW-DF2": [-1.8, -1.9, -2.0], "optB88-vdW": [0.5, 0.0, -0.4], "spread": [2.3, 1.9, 1.6]}}, "SiO₂": "It wasn't calculated, since this layer isn't shown to stay at any of these temperatures, by any of the methods."}, "comparison": {"about": "These are calculated steps on ideal slabs, and no forecast of whether or where a film grows, even where the methods agree. A rule that we built on such steps called 22 of 50 published cases of selective deposition rightly (44%), where always saying “no selectivity” gets 25. What follows comes from the same states as the rates above. The precursor's uptake is how often an empty site gains it for at least a second. Where the bound molecule stays that long, every collision is assumed to count, less any that a calculated saddle before that state turns back. Otherwise it's the collisions times the chance of its likeliest reaction that leaves its central atom there. It has a range where a product can fall back or carry that atom off, or where the whole molecule, if it ignored its neighbours, would fill most sites but leaves within a second, as the further step that uses that state up takes a second or no time. Where r²SCAN+rVV10 has a by-product leave within that second, its calculated exit is the further step, and gives no range. By our own criterion the inhibitor stays where a lone molecule takes the layer's form within 100 s at 100 Pa, and then can't return to the gas within a second. A form that loses an H to a metal, or an acidic one to a bare metallic nitride's N or a metal's adsorbed O (whose hop to the metal is assumed), stays instead unless it's over 0.2 eV uphill in free energy, with that H adsorbed or gone as H₂ at 0.1 Pa, and always where we lack the H's energy. The layer is then taken to be complete, unless heat removes one of its molecules, or takes one over the top of a scission on a metal (other than a β hydrogen's), within a second, which may only thin it, and the precursor then has no rate. Nor has it where a form that wouldn't last crosses such a top, or loses one of two fragments other than H, sooner than it returns to the gas. Otherwise, where no form stays the surface is taken to be clean, though a few molecules may still break there, and where only another form does, whose layer wasn't calculated, the precursor has no rate. A layer is full by our own cut-off on what a further molecule gains, and a missing molecule's site is as it was before the inhibitor came. Further bonds, cross-links and reactions of a molecule's leftover ligands are left out, and only a few sorts of loss were searched. A form that has given off a by-product is assumed not to return, though on a hydroxylated oxide it might, by taking a neighbouring OH's proton.", "the_inhibitor's_fate": {"Mo(110)": {"note": "These leave out its decomposition, which has no calculated rate.", "r²SCAN+rVV10": ["stays unless it decomposes", "stays unless it decomposes", "stays unless it decomposes"], "rev-vdW-DF2": ["stays unless it decomposes", "stays unless it decomposes", "stays unless it decomposes"], "optB88-vdW": ["stays unless it decomposes", "stays unless it decomposes", "stays unless it decomposes"]}, "SiO₂": {"r²SCAN+rVV10": ["reacts too slowly to stay", "reacts too slowly to stay", "reacts too slowly to stay"], "rev-vdW-DF2": ["reacts too slowly to stay", "reacts too slowly to stay", "reacts too slowly to stay"], "optB88-vdW": ["reacts too slowly to stay", "reacts too slowly to stay", "reacts too slowly to stay"], "HSE06-D3(BJ)": ["reacts too slowly to stay", "reacts too slowly to stay", "reacts too slowly to stay"], "ωB97M-V": ["reacts too slowly to stay", "reacts too slowly to stay", "reacts too slowly to stay"]}}, "log10_of_the_precursor's_uptake_on_Mo(110)_over_that_on_SiO₂": {"without the inhibitor": {"r²SCAN+rVV10": ["5.9 to 7.4", "5.9 to 9.7", "5.9 to 11.3"], "rev-vdW-DF2": ["6.5 to 8.9", "6.4 to 10.9", "6.3 to 12.3"], "optB88-vdW": ["0.0 to 3.2", "2.0 to 6.3", "2.6 to 8.4"], "spread": [6.5, 4.6, 3.9]}}, "at_250_C": {"the inhibitor": "By r²SCAN+rVV10, on Mo(110) the inhibitor stays unless it decomposes, and on SiO₂ it reacts too slowly to stay. On Mo(110) one more molecule would still lower the free energy, by about 0.7 eV, so a real layer may be denser, and may block better. On Mo(110) no rate is given for the layer's loss by heat. The film's own surface is like Mo(110), so in this model further doses of the inhibitor would fare on the film as they do there.", "without the inhibitor": "By r²SCAN+rVV10, on Mo(110) the precursor binds by 4.0 eV and stays, and is assumed to be taken up at every collision, which is an upper limit, as any barrier on its way in is left out. On Mo(110) its bound state already has a bond far longer than in the gas, and so is partly reacted. On SiO₂ the precursor is taken up by reacting (O–H* + Mo(PhEt)₂ → O–Mo(PhEt)(PhEt·H)*), at very roughly 10^-6 s⁻¹, or at very roughly 10^-2 s⁻¹ if that product, which can fall back, is used up at once. On SiO₂ the top is approximate, so the rate is rough. On SiO₂ that reaction may have an easier way than the one that is given, so the rate may be too low. Its calculated uptake is at least tenfold faster on Mo(110) by all 3 methods."}}, "run_times": {"about": "Measured hours of all the calculations that this pair draws on, most of which other records share. A card is a GPU.", "programs": ["dft", "dft", "PET-MAD-S 1.6.0", "simple-dftd3 1.7"], "r²SCAN+rVV10": {"core_hours": 1634.73, "card_hours": 1.19}, "rev-vdW-DF2": {"core_hours": 142.89}, "optB88-vdW": {"core_hours": 153.8}, "HSE06-D3(BJ)": {"core_hours": 0.28, "card_hours": 0.17}, "ωB97M-V": {"core_hours": 0.98, "card_hours": 0.28}, "searches, and other runs": {"core_hours": 471.68, "card_hours": 0.25}}}